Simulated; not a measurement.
{"formula": "Li2Ca5F12", "space_group": "C2/m", "property": "spin–orbit splittings at the band edges", "method": {"name": "r²SCAN with spin–orbit coupling", "program": "dft", "known_error": "In our tests on 11 semiconductors with no atom heavier than tellurium, r²SCAN's split-off energies were typically 5% under the measured ones (in Carrier and Wei, arXiv:cond-mat/0403409), while its gaps are usually too narrow, and its spin splittings have had only one test against measurement (Sakano et al., arXiv:1205.3005)."}, "notes": ["The bands, and so the gap, were made self-consistent with spin–orbit coupling, with no atom moved.", "The crystal has an inversion, which with time reversal keeps every level twofold, so no band's spins are split.", "Coordinates of k are in the reciprocal axes of the conventional cell.", "The remaining notes are on the crystal's structure and ground state.", "The gap of a halide in r²SCAN is typically 25 to 35% too narrow, by our tests."], "values": {"r²SCAN_gap_without_the_coupling_eV": 7.27, "r²SCAN_gap_with_the_coupling_eV": 7.26, "valence_top_at": "zone-boundary point k = (1, 0, −0.5)", "conduction_bottom_at": "Γ", "valence_spin_splitting_meV": 0, "valence_spin_splitting_coefficient_α_eV_Å": 0, "conduction_spin_splitting_meV": 0, "conduction_spin_splitting_coefficient_α_eV_Å": 0}, "structure": {"cell": {"a": 12.349, "b": 5.795, "c": 7.285, "beta": 107.12}, "sites": [["Li", "4g", 0, 0.2189, 0], ["Ca", "2c", 0, 0, 0.5], ["Ca", "4i", 0.3131, 0, 0.154], ["Ca", "4i", 0.3177, 0, 0.6587], ["F", "4i", 0.0029, 0, 0.8026], ["F", "4i", 0.4983, 0, 0.2005], ["F", "8j", 0.1559, 0.2496, 0.5734], ["F", "8j", 0.1701, 0.263, 0.0907]], "relaxed_in": "r²SCAN", "starting_structure": "a calculated one from the Alexandria database"}, "ground_state": {"method": "r²SCAN", "program": "dft", "energy_above_hull_meV_per_atom": 67, "magnetic_order": "none"}, "notes_on_the_results": {"notes": ["Without the coupling, neither edge is a threefold level that lies clear of the other bands, so no split-off energy is given."]}, "run_times": {"this_property": ["r²SCAN+SOC single point with band energies (19 atoms, 48 k-points, with a search for the band edges over many further k-points): 20 s on 16 vCPUs (Intel Xeon)."]}}